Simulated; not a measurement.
{"material": "amorphous La₃₉Si₃₂Al₂₉ oxynitride with 47% N", "family": "silicate glasses and oxynitrides", "design": {"base": "Si", "second": "Al", "second_percent": 29, "third": "La", "third_percent": 39, "fourth": null, "fourth_percent": 0, "nitrogen": 47}, "nominal_atomic_percent": {"Al": 12.37, "La": 16.64, "N": 26.95, "O": 30.39, "Si": 13.65}, "method": "The learned potential PET-MAD-S 1.6 cooled 6 melts of about 102 atoms (starting temperature 3600 to 4200 K) at 78 to 91 K/ps, with its pressure corrected to DFT's, to 45% of their starting temperature, and then to 300 K in a few ps. r²SCAN+rVV10 then relaxed each glass's atoms and volume at 0 K. Springs kept the hot anions from pairing. So fast a quench leaves more disorder than a real glass has, and the composition may really crystallise or unmix. VASP then calculated the cells in r²SCAN+rVV10 at one k-point, without spin. A cell counts as relaxed if no force is over 0.15 eV/Å. A learned potential proposes how the ions follow a strain or a field, and directions in which it slides are pinned. That can leave one cell's modulus a fifth too high. The moduli are Voigt's averages, an upper bound. Neighbours are counted within 1.32 times the cation's usual distance to its three nearest anions, and their means are over the cations. The mean bond length averages each kind of bond's median. The formation energy is from the elements' crystals and molecules, whose runs had their own cutoff and k-meshes, with no correction. The electrons' responses are plain r²SCAN's. The spectrum is of independent electrons on a finer mesh, with the empty bands raised by HSE06's shift. Tauc's line is fitted where α is 30,000 to 200,000 per cm, and no gap is given where it ends well below the cells' lowest transitions. The index is at 633 nm, from ε∞ in a finite field, with that spectrum's dispersion.", "check_against_measurements": {"summary": "Against measurements on dense films and bulk glasses of oxides and oxynitrides, this method's mean error, and its root-mean-square error in a change, were: density 1% low and 5% (45 cases); Young's modulus 18% low and 21% (29 cases); index 1% high and 3% (34 cases); dielectric constant κ 3% low and 37% (76 cases); Tauc gap 13% low and 23% (31 cases, and 1 with no value). Over amorphous materials of all sorts, they were 1% high and 2% for 50 bond lengths, and 1% high and 13% for 53 coordination numbers. No formation energy or thermal conductivity was compared.", "properties": {"density": {"bar": "met", "least_change_taken_as_resolved": "12%"}, "Young's modulus": {"bar": "missed, with an error in a change of 21% (23% among films), against a bar of 11% and 64% for predicting no change", "least_change_taken_as_resolved": "26%"}, "refractive index": {"bar": "missed, with an error in a change of 4.1% among films, against a bar of 3.5% and 19% for predicting no change", "least_change_taken_as_resolved": "7%"}, "dielectric constant κ": {"bar": "missed, with an error in a change of 37% (45% among films), against a bar of 15% and 90% for predicting no change", "least_change_taken_as_resolved": "45%"}, "Tauc gap": {"bar": "missed, with an error in a change of 23%, against a bar of 9% and 39% for predicting no change", "least_change_taken_as_resolved": "26%"}, "mean bond length": {"bar": "missed, with an error in a change of 2.7% among films, against a bar of 2% and 22% for predicting no change", "least_change_taken_as_resolved": "4%"}, "mean coordination number": {"bar": "missed, with an error in a change of 13% (15% among films), against a bar of 10% and 69% for predicting no change", "least_change_taken_as_resolved": "17%"}}}, "known_limit": "In the comparison with measurements, five of nine films with much La or Zr had a calculated κ of 1.6 to 1.8 times the measured one, though two of LaLuO₃ had a third too little. So a rise in κ that comes from adding either may not be real.", "density_g_per_cm3": {"mean": 4.66, "standard_error": 0.037, "cells": 6}, "youngs_modulus_gpa": {"mean": 110.241, "standard_error": 5.769, "cells": 6}, "refractive_index": {"mean": 2.062, "standard_error": 0.008, "cells": 4}, "static_dielectric_constant": {"mean": 16.299, "standard_error": 0.749, "cells": 4}, "tauc_gap_ev": {"mean": 3.953, "standard_error": 0.098, "cells": 4}, "mean_coordination": {"mean": 5.123, "standard_error": 0.05, "cells": 6}, "mean_bond_length_angstrom": {"mean": 2.18, "standard_error": 0.008, "cells": 6}, "formation_energy_ev_per_atom": {"mean": -2.434, "standard_error": 0.009, "cells": 6}, "reuss_lower_bound_on_youngs_modulus_gpa": 99.476, "neighbours": {"Al": {"N": {"number": 2.0, "median_distance_angstrom": 1.865}, "O": {"number": 2.053, "median_distance_angstrom": 1.784}}, "La": {"N": {"number": 3.0, "median_distance_angstrom": 2.63}, "O": {"number": 3.843, "median_distance_angstrom": 2.516}}, "N": {"Al": {"number": 0.909, "median_distance_angstrom": 1.865}, "La": {"number": 1.855, "median_distance_angstrom": 2.63}, "Si": {"number": 1.321, "median_distance_angstrom": 1.723}}, "O": {"Al": {"number": 0.828, "median_distance_angstrom": 1.784}, "La": {"number": 2.108, "median_distance_angstrom": 2.516}, "Si": {"number": 0.629, "median_distance_angstrom": 1.658}}, "Si": {"N": {"number": 2.595, "median_distance_angstrom": 1.723}, "O": {"number": 1.393, "median_distance_angstrom": 1.658}}}, "spectrum": {"note": "Near and below the gap it includes the defect states that so fast a quench leaves.", "photon_energy_ev": [3.0, 3.5, 4.0, 4.5, 5.0, 5.5, 6.0, 6.5, 7.0], "epsilon_2": [0.0, 0.0, 0.033, 0.329, 0.981, 1.708, 2.481, 2.919, 3.352]}, "notes_on_the_results": {"remarks": ["HSE06's highest filled and lowest empty levels at Γ, which may be a defect's, lie 3.54, 3.86, 3.77, 3.88 eV apart in the cells. It puts the six levels on each side of the gap 0.95 eV further apart, on average, than r²SCAN does.", "Tauc's line is fitted to the cells' mean r²SCAN spectrum of independent electrons, raised by that much, where α is 30,000 to 200,000 cm⁻¹. α first reaches 10,000 cm⁻¹ at 4.15 eV and 100,000 cm⁻¹ at 5.00 eV.", "The cells' own indices are 2.042, 2.082, 2.064, 2.062, and those cells' mean density is 4.658 g/cm³."]}, "run_times": ["melt and quench on the learned potential PET-MAD-S 1.6 (with VASP's single points, to correct its pressure), 6 runs (101 to 103 atoms): 6,957 to 11,272 s each on 4 vCPUs (AMD EPYC).", "r²SCAN+rVV10 relaxation in VASP, 6 runs (101 to 103 atoms): 477 to 1,754 s each on 16 vCPUs (AMD EPYC, Intel Xeon).", "r²SCAN response to a field in VASP, 4 runs (101 to 103 atoms): 2,200 to 3,577 s each on 16 vCPUs (AMD EPYC).", "r²SCAN+rVV10 force constants in VASP, 4 runs (101 to 103 atoms): 580 to 1,384 s each on 16 vCPUs (AMD EPYC, Intel Xeon).", "r²SCAN+rVV10 elastic constants in VASP, 6 runs (101 to 103 atoms): 1,128 to 2,119 s each on 16 vCPUs (AMD EPYC, Intel Xeon).", "HSE06 levels in VASP, 4 runs (101 to 103 atoms): 283 to 389 s each on 16 vCPUs (AMD EPYC, Intel Xeon).", "r²SCAN optical spectrum in VASP, 4 runs (101 to 103 atoms): 677 to 1,428 s each on 16 vCPUs (AMD EPYC, Intel Xeon)."]}